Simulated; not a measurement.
{"step": "SiH2I2* → SiH2I* + I*", "covered_by": "Cl*, 10 in the cell, or 8.1 a nm²", "face": "tetragonal MoSi₂(112)", "about": "Part of a network of reactions for the thermal atomic layer deposition of MoSi2 on itself. The slab was cut from the crystal at rev-vdW-DF2's lattice (a = 3.215, c = 7.867 Å), and is 8.3 Å thick, with its lowest 57% of atoms held and Si outermost. In rev-vdW-DF2 it had the lowest surface energy of 19 endings of 9 low-index faces that aren't polar, each in its smallest cell, at chemical potentials midway between those of the film's equilibria with its two neighbouring solids. In rev-vdW-DF2's tests of this slab with Cl, CO and an adatom, a finer k-mesh than the energies' moved an energy of adsorption by up to 0.02 eV (1.8%), a wider cell (where the site was the same) by 0.03 eV (2.3%), and more held layers by 0.09 eV (7.4%), where the percentages are of those energies' mean size. Its outer atoms shift off their symmetric places, in patterns that lie within 0.02 eV a cell of one another. The film is taken to be this form of the crystal, though it may grow in another, or be amorphous.", "method": "Plane-wave PAW DFT in our DFT code. rev-vdW-DF2 made the structures and vibrations, from starts that learned potentials proposed, and r²SCAN+rVV10, optB88-vdW and RPBE are single points on those structures. optB88-vdW is close kin to rev-vdW-DF2, so their agreement shows little. RPBE has no dispersion, so it binds large fragments too weakly, to the slab and to each other. A star marks what is adsorbed. Energies are electronic, with no zero-point energy unless they say so. PET-MAD ran with D3 dispersion. The slab is Mo24Si60, with its lowest 48 atoms held, in a cell of 1.24 nm² by 27.5 Å, with a dipole correction. Its k-mesh is 2×2 shifted for structures and 3×3 for energies, which are extrapolated from a Gaussian smearing of 0.2 eV. Each energy had a search for lower electronic states. rev-vdW-DF2's also tested for a magnet, and the other methods have spin only where it found one. In a bond or a structure the slab's atoms are marked (s) and the layer's (l), and z is from the slab's highest atom under the layer alone. Atoms count as bonded within 1.22 times the sum of their covalent radii plus 0.1 Å, and hollows of different stacking aren't told apart. Wavenumbers are with the slab held still, so by the reduced mass the stretch of a bond to one of its atoms is too low, by up to about half where that atom is much the lighter. The layer is held still too, so the stretch of a heavy atom's bond to one of its light atoms can be several times too low. The layer's copies are spectators, and whatever the equation names is added to them. Every structure has that same count, which stay whole on the slab but are arranged anew, and its energy is taken against the layer alone, as its own search arranged it, which needn't be the lowest way. What is added can squeeze the spectators into the rest of a small cell, which can cost more than on a wide face at this coverage. Only a metal atom that is added, bare or in a complex, may bond to spectators, and not if one of its ligands is their like. Any other bond to one counts as another species, and so as another step. Whether such a layer would form, or last at a process's temperature, isn't tested here. Each reactant and product is at its lowest found, in a cell of its own with the whole layer. But SiH2I2* was sought by landing the free molecule, so a lower form may lie behind a barrier. A path may pass through such a form, and the values still count from the given one.", "the_layer_alone_in_rev-vdW-DF2": {"copies_by_their_bonds": {"Cl to 1 Si": 7, "Cl to 1 Mo and 1 Si": 3}, "it_rebuilds_the_face": "It moves atoms of the slab by up to about 1.3 Å."}, "search": "The learned potential PET-MAD began 18 scans and 40 guesses with the bonds half made, tried tops in 112 further arrangements of the spectators, and refined the lowest. DFT tried 2 of its lowest paths, and a lower one may exist. Moves between sites, of the spectators too, are taken to be faster than the step.", "known_errors": ["Against 15 barriers of small molecules on Ru, Rh, Ir and NiAl, derived from measurements (three are those of functionals that match molecular beams, one of them RPBE), the mean absolute error was 0.41 eV (46% of the mean size) in rev-vdW-DF2, 0.50 (55%) in r²SCAN+rVV10, 0.35 (39%) in optB88-vdW and 0.16 (18%) in RPBE. On average rev-vdW-DF2 put the 7 from the gas 0.56 eV (77%) too low, the 5 splittings on the surface 0.29 eV (31%) too low and the 3 recombinations 0.28 eV (22%) too high. In rev-vdW-DF2, 29 differences between them of over 0.2 eV (0.87 on average) were 58% off, and 86% had the right sign. So rev-vdW-DF2 missed our pass mark (0.2 eV and 25%, with differences under 50% off and 85% right in sign). RPBE met it. Trends between faces are barely tested. No measured case had a halogen, a precursor or a large ligand, or was on Mo or a silicide.", "That check is of clean faces. Among spectators only two values were checked, water's binding among O on Ru and CO's barrier to burning among O on Rh (with 0.44 of a layer, against the measured 0.5), and the mean absolute error was 0.18 eV (20% of the mean size) in rev-vdW-DF2, 0.33 (37%) in r²SCAN+rVV10, 0.18 (21%) in optB88-vdW and 0.27 (30%) in RPBE. These are too few for a pass.", "A lower arrangement may exist. A fragment that is no step's reactant has seldom had such a start.", "It found one for 1 of the 2 that had none.", "In 14 random cases with no spin in the narrower cells, VASP's r²SCAN+rVV10 gave the saddles' heights over their two ends within 0.008 eV of this program's on average (1.0% of their mean size), and 0.04 eV at worst."], "outcome": "The top is a saddle that was converged on DFT's forces, with a negative curvature along its mode. DFT relaxations from its two sides gave the structures before and after it. Those could stop at 0.05 eV/Å, so either may be a shelf and no true minimum.", "top_above_the_reactants_eV": {"covered": {"rev-vdW-DF2": 2.22, "r²SCAN+rVV10": 2.43, "optB88-vdW": 2.29, "RPBE": 2.8, "range": "0.58 eV, 24% of their mean size (0.21 eV without RPBE)"}, "clean": {"rev-vdW-DF2": 0.18, "r²SCAN+rVV10": 0.22, "optB88-vdW": 0.23, "RPBE": 0.19}}, "top_above_the_free_molecule_eV": {"covered": {"rev-vdW-DF2": 1.75, "r²SCAN+rVV10": 1.95, "optB88-vdW": 1.66, "RPBE": 3.1, "range": "1.44 eV, 68% of their mean size (0.29 eV without RPBE)", "signs": "agree"}, "clean": {"rev-vdW-DF2": -0.46, "r²SCAN+rVV10": -0.43, "optB88-vdW": -0.48, "RPBE": 0.36}}, "top_above_the_products_eV": {"covered": {"r²SCAN+rVV10": 1.25, "optB88-vdW": 1.04, "RPBE": 0.5}, "clean": {"rev-vdW-DF2": 1.51, "r²SCAN+rVV10": 1.69, "optB88-vdW": 1.58, "RPBE": 1.55}}, "reaction_energy_eV": {"covered": {"r²SCAN+rVV10": 1.19, "optB88-vdW": 1.25, "RPBE": 2.3, "signs": "agree"}, "clean": {"rev-vdW-DF2": -1.33, "r²SCAN+rVV10": -1.47, "optB88-vdW": -1.35, "RPBE": -1.36}}, "rates": {"about": "By transition-state theory, at kT/h over the highest in free energy of the top and the two sides, with no tunnelling, diffusion or count of equivalent paths. Where two fragments meet, a constant is per site, and is to be multiplied by both coverages. The adsorbate's atoms vibrate harmonically on a rigid slab, with imaginary modes and those under 50 cm⁻¹ raised to that, which understates the entropy of what is loosely bound. They leave out the layer's own vibrations and the entropy of its arrangements.", "°C": [200, 300, 400], "forward": {"rev-vdW-DF2_zero_point_change_to_the_top_eV": -0.04, "rev-vdW-DF2_prefactor_over_the_top_at_300_°C_per_s": "4.0e+12", "log10_rate_constant_per_s": {"rev-vdW-DF2": [-10.7, -6.6, -3.7], "r²SCAN+rVV10": [-13.0, -8.5, -5.3], "optB88-vdW": [-11.5, -7.3, -4.3], "RPBE": [-16.9, -11.7, -8.1], "range": [6.2, 5.1, 4.4], "range_without_RPBE": [2.3, 1.9, 1.6]}}, "backward": {"rev-vdW-DF2_zero_point_change_to_the_top_eV": -0.03, "rev-vdW-DF2_prefactor_over_the_top_at_300_°C_per_s": "6.8e+12", "log10_rate_constant_per_s": {"rev-vdW-DF2": [1.2, 3.3, 4.7], "r²SCAN+rVV10": [-0.2, 2.1, 3.7], "optB88-vdW": [2.0, 3.9, 5.3], "RPBE": [7.8, 8.7, 9.3], "range": [8.0, 6.6, 5.6], "range_without_RPBE": [2.2, 1.8, 1.6]}}, "from_the_gas": {"about": "Of an ideal gas that is trapped at every collision, and then either leaves or takes this step, on 15 sites a nm². It assumes a free way to where the path begins, which may be a ready hole in the layer, so the real chance may be orders of magnitude lower.", "collisions_per_site_and_s_at_10_Pa": [4800.0, 4400.0, 4000.0], "log10_chance_per_collision_if_the_way_in_is_free": {"rev-vdW-DF2": [-23.3, -19.9, -17.4], "r²SCAN+rVV10": [-25.4, -21.6, -18.9], "optB88-vdW": [-22.4, -19.1, -16.8], "RPBE": [-37.7, -31.7, -27.5], "range": [15.3, 12.6, 10.7], "range_without_RPBE": [3.0, 2.5, 2.1]}}}, "in_rev-vdW-DF2": {"apart": {"SiH2I2*": "it lies clear of the slab", "I*": "I to 1 Si", "SiH2I*": "Si to 1 Si"}, "along_the_path": {"before": {"eV_against_the_top_on_the_structures_mesh": -1.02, "parting_Si2–I5_Å": 2.45, "bonded": "no bond to the slab"}, "top": {"eV_against_the_top_on_the_structures_mesh": 0.0, "parting_Si2–I5_Å": 3.05, "bonded": "Si to 1 Si"}, "after": {"eV_against_the_top_on_the_structures_mesh": -0.09, "parting_Si2–I5_Å": 3.92, "bonded": "Si to 1 Si"}}, "at_the_top": {"bonds_to_the_slab_Å": {"Si2–Si(s)": [2.53]}, "own_bonds_Å": {"I1–Si2": 2.44, "Si2–H3": 1.49, "Si2–H4": 1.48, "Si2–I5": 3.05}, "bader_charge_e": 0.02, "bader_charges_e": {"I1": -0.44, "Si2": 1.96, "H3": -0.59, "H4": -0.59, "I5": -0.32}, "work_function_eV": {"the_layer_alone": 5.7, "with_it": 6.2}, "wavenumbers_cm-1": "143i 10 22 31 49 65 86 145 355 535 564 648 747 2119 2203", "to_the_nearest_spectators_Å": ["H4–Cl(l) 2.72", "Si2–Cl(l) 3.21", "H3–Cl(l) 3.22"], "structure_Å": "I1 0.00 0.00 3.53; Si2 -0.77 -1.65 1.91; H3 -0.01 -2.93 1.87; H4 -2.23 -1.49 1.74; I5 -2.05 -3.51 3.95; Si(s) -0.30 -1.28 -0.55; Cl(l) -4.03 0.53 1.95; Cl(l) -2.86 -3.57 0.42; Cl(l) 2.76 -4.51 1.44"}}, "notes": ["The two faces' tops are bound in unlike ways, so their difference includes a change of path.", "In RPBE the reactant lies above the free molecule at this structure, so barriers and rates from that state mean little there."], "doubts": ["Some of these results are doubtful; see the notes after them."], "notes_on_the_results": {"doubts": ["SiH2I2*, with the layer, moves an atom of the slab by about 1.36 Å, so it doesn't simply lie on the face as that was cut.", "I*, with the layer, moves an atom of the slab by about 1.34 Å, so it doesn't simply lie on the face as that was cut.", "SiH2I*, with the layer, moves an atom of the slab by about 1.75 Å, so it doesn't simply lie on the face as that was cut.", "The top, with the layer, moves an atom of the slab by about 1.32 Å, so it doesn't simply lie on the face as that was cut.", "In rev-vdW-DF2 the minimum just after the top is shallow, and lies about 1.03 eV above the products' own states. The way on from there wasn't followed, so the barrier may be too low.", "Past the top one product has yet to bond to the surface. DFT didn't follow the rest of the way, so the barrier may be too low."]}, "run_times": ["a search for a fragment's layers with the learned potential PET-MAD (102 atoms): 1,778 s on 16 vCPUs (AMD EPYC).", "anneals by molecular dynamics, and relaxations with a learned potential, and not DFT (94 atoms): 93 s on one shared H100.", "relaxations with a learned potential, and not DFT (94 atoms): 1 s on one shared H100.", "rev-vdW-DF2 relaxation of a slab in our DFT code, 5 runs (94 atoms): 45 to 94 s each on 16 vCPUs (AMD EPYC, Intel Xeon).", "rev-vdW-DF2 single point on a slab in our DFT code, with a search for lower electronic states, 4 runs (94 to 99 atoms): 84 to 499 s each on 16 vCPUs (AMD EPYC, Intel Xeon).", "a search for a fragment's poses with the learned potential PET-MAD (89 atoms): 543 s on 16 vCPUs (AMD EPYC).", "a search for a step's saddles with the learned potential PET-MAD, 2 runs (89 to 99 atoms): 1,370 to 2,410 s each on 16 vCPUs (AMD EPYC, Intel Xeon).", "a search for a fragment's poses among spectators with the learned potential PET-MAD (99 atoms): 657 s on 16 vCPUs (Intel Xeon).", "rev-vdW-DF2 search for a saddle and its ends in our DFT code, with the learned potential PET-MAD choosing the steps (99 atoms): 5,597 s on 16 vCPUs (Intel Xeon).", "r²SCAN+rVV10 single point on a slab in our DFT code, with a search for lower electronic states, 2 runs (94 to 99 atoms): 215 to 399 s each on 16 vCPUs (Intel Xeon).", "optB88-vdW single point on a slab in our DFT code, with a search for lower electronic states, 2 runs (94 to 99 atoms): 60 to 144 s each on 16 vCPUs (Intel Xeon).", "RPBE single point on a slab in our DFT code, with a search for lower electronic states, 2 runs (94 to 99 atoms): 41 to 49 s each on 16 vCPUs (AMD EPYC, Intel Xeon).", "rev-vdW-DF2 force constants of an adsorbate by finite differences in our DFT code (99 atoms): 818 s on 16 vCPUs (Intel Xeon)."]}